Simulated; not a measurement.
{"material": "amorphous Sr₀.₇Hf₀.₃O₁.₃ on InGaSb₂", "family": "amorphous insulators on silicon, germanium and other cubic channels", "design": {"channel": "InGaSb2", "host": "Sr", "guest": "Hf", "share": 0.3, "nitrogen": 0}, "what": "one cell of amorphous Sr₀.₇Hf₀.₃O₁.₃", "formula": "Hf13Sr30O56", "method": "Quenched from the melt with the learned potential PET-MAD, which also gave the vibrations, and relaxed with its cell in r²SCAN (our DFT code). The gap with vibrations is from one snapshot, so its difference from the gap at rest is noisy. A gap is at Γ. It passes over one filled level for every 20 anions, and up to as many empty ones that are spread over fewer than ten atoms. Our DFT code is version 0.2.0, and VASP is version 6.6.1, in our patched build r10. PET-MAD gives forces in two ways, as the gradient of its energy and by a quicker direct prediction, which needn't agree with it. This cell was quenched with the gradient, and the glasses in the method's own check against measurements with the direct forces. The optical permittivity is from r²SCAN in VASP.", "check_against_measurements": {"summary": "This method failed its check, against internal photoemission from one group on 12 channels and photoemission from seven groups on silicon. Between channels, a change in the insulator's conduction edge over the channel's valence edge was 0.68 eV off (root mean square), where 0.5 was allowed and predicting no change gives 0.70. A change of insulator was 0.69 eV off for electrons, against 0.64, and 0.87 for holes, against 0.92. Without silica, both were about twice as far off as predicting no change. Against internal photoemission, the conduction edges of insulators other than silica lay 0.5 eV too low on silicon, on average, and 0.5 eV too high on germanium. Barriers for holes were 0.7 eV too high on average, and Al₂O₃'s and HfO₂'s on silicon 0.9 to 2.3 eV too high. Nine of the alloy channels weren't compared, SiGe among them. The channel's gap, which the barrier for electrons subtracts, is unchecked, as are the density, the permittivity and the bonds.", "properties": {}}, "caveats": ["By our own rule, a cell is partly crystallised if its cations' strongest Bragg peak is over half a perfect crystal's. Glassy ones have 0.15 to 0.4 of it, and some lie between.", "The hybrid's gaps of these glasses can miss those of real films by about 2 eV either way. Silica's is 9.9 eV against a measured 8.9 (Afanas'ev and Stesmans, 2000)."], "quench_ps": 13.8, "partly_crystallised": false, "density_g_cm3": 5.444, "optical_permittivity_zz": 3.23, "gap_ev": {"r2scan": 3.049, "hse06": 3.984, "dielectric_dependent_pbe0": 5.214, "dielectric_dependent_pbe0_with_vibrations": 5.113}, "cations": {"Hf": {"anions_around": 5.308, "median_bond_angstrom": 2.057}, "Sr": {"anions_around": 5.867, "median_bond_angstrom": 2.562}}, "largest_force_left_ev_angstrom": 0.023, "structure_from_learned_potential": {"lattice_angstrom": [[12.141, 0.0, 0.0], [0.0, 12.141, 0.0], [0.0, 0.0, 12.141]], "sites_fractional": [["Hf", 0.2707, 0.9075, 0.6098], ["Hf", 0.5966, 0.4992, 0.3898], ["Hf", 0.0545, 0.4277, 0.6432], ["Sr", 0.8119, 0.8983, 0.0844], ["Sr", 0.282, 0.6239, 0.1075], ["O", 0.0204, 0.7852, 0.3898], ["O", 0.4239, 0.9129, 0.9687], ["Hf", 0.519, 0.8245, 0.0782], ["O", 0.3083, 0.5312, 0.8691], ["O", 0.2464, 0.7457, 0.2661], ["O", 0.2248, 0.0714, 0.6205], ["O", 0.8191, 0.8252, 0.8951], ["O", 0.0198, 0.5057, 0.4984], ["Hf", 0.5432, 0.2422, 0.7598], ["O", 0.5776, 0.1909, 0.6042], ["O", 0.5012, 0.6334, 0.7866], ["O", 0.731, 0.1553, 0.394], ["O", 0.6205, 0.9692, 0.0467], ["Sr", 0.8044, 0.4331, 0.8557], ["O", 0.0812, 0.2763, 0.0409], ["Sr", 0.9554, 0.1729, 0.9254], ["O", 0.165, 0.4799, 0.0404], ["Hf", 0.4885, 0.0745, 0.0168], ["O", 0.328, 0.1158, 0.0404], ["Sr", 0.4992, 0.015, 0.5284], ["O", 0.5124, 0.6055, 0.3036], ["Sr", 0.6295, 0.0336, 0.2652], ["Sr", 0.1209, 0.3704, 0.3478], ["O", 0.7171, 0.364, 0.4957], ["O", 0.6236, 0.3552, 0.2881], ["Sr", 0.4179, 0.7636, 0.3766], ["O", 0.7162, 0.88, 0.6858], ["O", 0.5841, 0.5802, 0.5359], ["Sr", 0.2672, 0.3195, 0.964], ["O", 0.9987, 0.2285, 0.3222], ["Sr", 0.4246, 0.3087, 0.2409], ["Sr", 0.4424, 0.4902, 0.634], ["Sr", 0.3078, 0.033, 0.8458], ["O", 0.0962, 0.5694, 0.7189], ["O", 0.4936, 0.1414, 0.3716], ["Sr", 0.6455, 0.3477, 0.0822], ["O", 0.4742, 0.8835, 0.2206], ["O", 0.1539, 0.3679, 0.7805], ["Sr", 0.8312, 0.3414, 0.3193], ["Sr", 0.3457, 0.0451, 0.2689], ["Sr", 0.6763, 0.7404, 0.3013], ["Sr", 0.8095, 0.2136, 0.6241], ["O", 0.6967, 0.2623, 0.7991], ["Sr", 0.925, 0.0487, 0.322], ["O", 0.6662, 0.7575, 0.1053], ["O", 0.545, 0.1746, 0.1295], ["Hf", 0.1396, 0.5483, 0.8825], ["O", 0.2051, 0.8833, 0.7601], ["O", 0.754, 0.5568, 0.3595], ["O", 0.8458, 0.7224, 0.5662], ["O", 0.9844, 0.8193, 0.7283], ["O", 0.6357, 0.4957, 0.9561], ["Sr", 0.05, 0.7031, 0.5829], ["Sr", 0.1429, 0.1292, 0.4436], ["Sr", 0.714, 0.0067, 0.8358], ["O", 0.4833, 0.3837, 0.4536], ["O", 0.5275, 0.1125, 0.8644], ["O", 0.8499, 0.3438, 0.0455], ["O", 0.8704, 0.091, 0.7689], ["O", 0.9597, 0.037, 0.5112], ["Hf", 0.1661, 0.8434, 0.364], ["Sr", 0.7871, 0.5314, 0.5788], ["Sr", 0.1278, 0.1211, 0.1418], ["Sr", 0.9421, 0.6142, 0.3434], ["O", 0.3589, 0.2185, 0.7579], ["O", 0.59, 0.8575, 0.4514], ["O", 0.1326, 0.1364, 0.8204], ["Sr", 0.8018, 0.8999, 0.493], ["O", 0.2508, 0.2253, 0.2856], ["O", 0.1665, 0.6975, 0.9433], ["O", 0.7751, 0.6193, 0.7634], ["O", 0.907, 0.3827, 0.6821], ["O", 0.1402, 0.2993, 0.567], ["Sr", 0.024, 0.0087, 0.6895], ["Hf", 0.0019, 0.4147, 0.069], ["Hf", 0.2068, 0.2257, 0.7079], ["Sr", 0.3469, 0.7488, 0.8467], ["O", 0.4304, 0.413, 0.0464], ["O", 0.9809, 0.5059, 0.9301], ["O", 0.496, 0.3947, 0.7927], ["O", 0.1354, 0.9881, 0.2923], ["O", 0.2191, 0.7784, 0.5196], ["O", 0.992, 0.4666, 0.2254], ["Hf", 0.4741, 0.511, 0.9154], ["Hf", 0.8312, 0.7702, 0.7325], ["O", 0.9807, 0.0073, 0.0387], ["Hf", 0.6015, 0.2542, 0.4423], ["Sr", 0.6721, 0.6787, 0.9227], ["Sr", 0.5755, 0.7516, 0.6319], ["Sr", 0.0428, 0.849, 0.9129], ["O", 0.3103, 0.949, 0.4396], ["O", 0.4553, 0.6801, 0.0125], ["O", 0.4191, 0.8845, 0.6636], ["O", 0.7873, 0.9091, 0.282]]}, "structure_after_r2scan": {"lattice_angstrom": [[12.152, 0.261, 0.152], [0.261, 12.178, -0.336], [0.152, -0.336, 12.064]], "sites_fractional": [["Hf", 0.2714, 0.9074, 0.6097], ["Hf", 0.5955, 0.4973, 0.3851], ["Hf", 0.0538, 0.4289, 0.6484], ["Sr", 0.814, 0.8825, 0.0833], ["Sr", 0.2949, 0.6077, 0.1135], ["O", 0.0264, 0.7912, 0.3984], ["O", 0.4222, 0.9152, 0.973], ["Hf", 0.5172, 0.8251, 0.0788], ["O", 0.3054, 0.5396, 0.8751], ["O", 0.2547, 0.7408, 0.2663], ["O", 0.2191, 0.0702, 0.6205], ["O", 0.8231, 0.8231, 0.8899], ["O", 0.0268, 0.5032, 0.5036], ["Hf", 0.543, 0.2396, 0.7588], ["O", 0.5845, 0.1904, 0.5998], ["O", 0.4976, 0.635, 0.786], ["O", 0.7356, 0.1535, 0.3755], ["O", 0.6193, 0.9631, 0.0459], ["Sr", 0.8082, 0.4332, 0.8568], ["O", 0.0837, 0.2809, 0.0463], ["Sr", 0.9518, 0.1755, 0.9391], ["O", 0.1601, 0.4844, 0.0443], ["Hf", 0.4906, 0.075, 0.0132], ["O", 0.3316, 0.1255, 0.0409], ["Sr", 0.4968, 0.0194, 0.5253], ["O", 0.5118, 0.598, 0.2968], ["Sr", 0.6335, 0.0324, 0.2559], ["Sr", 0.1154, 0.3687, 0.3522], ["O", 0.7181, 0.3598, 0.4933], ["O", 0.6248, 0.3501, 0.2836], ["Sr", 0.4198, 0.7576, 0.3839], ["O", 0.7216, 0.8766, 0.6861], ["O", 0.5751, 0.5844, 0.5327], ["Sr", 0.2689, 0.3211, 0.9662], ["O", 0.0013, 0.2207, 0.3131], ["Sr", 0.4243, 0.2997, 0.2486], ["Sr", 0.4396, 0.4938, 0.633], ["Sr", 0.311, 0.0341, 0.845], ["O", 0.0901, 0.5736, 0.7264], ["O", 0.4966, 0.1397, 0.3693], ["Sr", 0.6397, 0.3533, 0.0754], ["O", 0.4795, 0.8787, 0.2294], ["O", 0.1522, 0.3742, 0.7857], ["Sr", 0.8318, 0.3385, 0.3025], ["Sr", 0.3441, 0.0386, 0.27], ["Sr", 0.6709, 0.7358, 0.2949], ["Sr", 0.8149, 0.2095, 0.62], ["O", 0.6907, 0.2623, 0.8068], ["Sr", 0.9212, 0.0442, 0.3168], ["O", 0.6643, 0.7531, 0.0991], ["O", 0.5499, 0.1773, 0.1235], ["Hf", 0.1342, 0.5522, 0.8891], ["O", 0.204, 0.8852, 0.7602], ["O", 0.751, 0.5513, 0.3571], ["O", 0.8561, 0.7112, 0.5565], ["O", 0.984, 0.827, 0.7164], ["O", 0.6339, 0.4996, 0.9489], ["Sr", 0.0661, 0.6979, 0.5819], ["Sr", 0.1345, 0.1286, 0.4454], ["Sr", 0.7228, 0.0094, 0.8396], ["O", 0.4838, 0.384, 0.4509], ["O", 0.5295, 0.1097, 0.8607], ["O", 0.8513, 0.3482, 0.0507], ["O", 0.8731, 0.0975, 0.7756], ["O", 0.9487, 0.0512, 0.5138], ["Hf", 0.1709, 0.8439, 0.364], ["Sr", 0.7869, 0.5256, 0.5739], ["Sr", 0.1238, 0.1296, 0.1511], ["Sr", 0.9355, 0.6219, 0.3581], ["O", 0.358, 0.2146, 0.7604], ["O", 0.5919, 0.8526, 0.457], ["O", 0.1327, 0.1429, 0.8245], ["Sr", 0.8102, 0.8929, 0.4915], ["O", 0.2505, 0.2211, 0.2926], ["O", 0.154, 0.7044, 0.9473], ["O", 0.7796, 0.6184, 0.7559], ["O", 0.9067, 0.3819, 0.6784], ["O", 0.1412, 0.2965, 0.5711], ["Sr", 0.0244, 0.013, 0.6872], ["Hf", 0.0013, 0.4217, 0.0734], ["Hf", 0.2059, 0.2261, 0.712], ["Sr", 0.3359, 0.7477, 0.8575], ["O", 0.4274, 0.4255, 0.0451], ["O", 0.9755, 0.5118, 0.9384], ["O", 0.4901, 0.3942, 0.7873], ["O", 0.1381, 0.9835, 0.2887], ["O", 0.2334, 0.7726, 0.5162], ["O", 0.9876, 0.4672, 0.2347], ["Hf", 0.4728, 0.5153, 0.9129], ["Hf", 0.8372, 0.766, 0.7256], ["O", 0.9663, 0.0121, 0.0483], ["Hf", 0.6069, 0.2538, 0.438], ["Sr", 0.6671, 0.6802, 0.9096], ["Sr", 0.5748, 0.7575, 0.6338], ["Sr", 0.0401, 0.8581, 0.9057], ["O", 0.3056, 0.9467, 0.4387], ["O", 0.4525, 0.6826, 0.0139], ["O", 0.4191, 0.8969, 0.6624], ["O", 0.7898, 0.895, 0.2839]]}, "run_times": ["r²SCAN and HSE06 on the channel's crystal in our DFT code (8 atoms): 296 s on 16 vCPUs (Intel Xeon).", "melt and quench of the insulator on the channel with PET-MAD, 10 runs (261 atoms): 684 to 2,355 s each on 16 vCPUs (AMD EPYC, Intel Xeon).", "r²SCAN relaxation of the stack in our DFT code, 10 runs (261 atoms): 625 to 1,396 s each on 16 vCPUs (AMD EPYC, Intel Xeon).", "melt, quench and vibrations of the glass with PET-MAD, on its energy's gradient, 6 runs (99 atoms): 1,680 to 2,573 s each on 4 vCPUs (Intel Xeon).", "r²SCAN relaxation of the glass in our DFT code, 6 runs (99 atoms): 107 to 550 s each on 16 vCPUs (AMD EPYC).", "levels of the glass in our DFT code, once with HSE06 and twice with dielectric-dependent PBE0, 6 runs (99 atoms): 433 to 685 s each on 16 vCPUs (AMD EPYC, Intel Xeon)."]}